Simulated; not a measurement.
{"series": "A free film of monoclinic (P2₁/c) Hf0.5Zr0.5O2 with (011) faces, 8 layers of cations thick, at its crystal's own lattice, with n × (O added as a peroxide) on each face of the cell", "what_changes": "the number n", "about": "These values are gathered from the members' own records, and the series may have further members that aren't given here. A pair of members is compared in the methods that have both. The methods disagree on it if two put it in opposite orders, each by more than any stated margin, and it's otherwise too close to tell if one is within that margin. Signs are counted likewise. A percentage is null where the mean size is within the margin. Agreement between methods doesn't show that they're right.", "quantities": [{"quantity": "the mean surface energy of its two faces, against free O2 at 0 K, in J/m²", "methods_and_checks": ["Single points, in VASP unless another code is named, on r²SCAN+rVV10 structures that the learned potential PET-MAD searched, at 0 K with static nuclei. One-shot HSE06 is HSE06's energy and levels on r²SCAN+rVV10's orbitals, without self-consistency. It hasn't been checked against measurements. A search with twice the effort, from another seed, found a lower form, by over 0.02 J/m², in 3 of 34 films with an ending or moved ions that keep their phase. The largest gain was 0.09 J/m², or 8% of their mean surface energy. The records give the forms so found, but a film with no such start may have missed as much."], "members": [{"member": "n = 1", "r²SCAN+rVV10": 1.905, "r²SCAN": 1.717, "PBEsol": 1.558, "LDA": 1.666, "one-shot HSE06": 1.645, "HSE06": 1.639}, {"member": "n = 3", "note": "It lies on another cut of the crystal than the one that breaks the fewest bonds, on which it ended higher or left its phase. Like films may lie on either cut, and a difference between them can be mainly due to that. The bare film that its change counts from lies on another cut of the crystal, so that change includes rearranging the film from one cut to the other.", "r²SCAN+rVV10": 2.425, "r²SCAN": 2.346, "PBEsol": 2.042, "LDA": 1.877, "one-shot HSE06": 2.447}], "agreement": {"margin": 0.02, "all methods": {"on_each_member's_sign": {"agree": 2, "disagree": 0}, "on_each_pair's_order": {"agree": 1, "disagree": 0}}, "r²SCAN against r²SCAN+rVV10": {"on_each_member's_sign": {"agree": 2, "disagree": 0}, "on_each_pair's_order": {"agree": 1, "disagree": 0}, "mean_difference": -0.133, "mean_absolute_difference_as_percent_of_the_mean_size": 6.2, "mean_absolute_difference_in_changes_between_members_as_percent_of_their_mean_size": 21.0}, "PBEsol against r²SCAN+rVV10": {"on_each_member's_sign": {"agree": 2, "disagree": 0}, "on_each_pair's_order": {"agree": 1, "disagree": 0}, "mean_difference": -0.365, "mean_absolute_difference_as_percent_of_the_mean_size": 16.9, "mean_absolute_difference_in_changes_between_members_as_percent_of_their_mean_size": 6.9}, "LDA against r²SCAN+rVV10": {"on_each_member's_sign": {"agree": 2, "disagree": 0}, "on_each_pair's_order": {"agree": 1, "disagree": 0}, "mean_difference": -0.393, "mean_absolute_difference_as_percent_of_the_mean_size": 18.2, "mean_absolute_difference_in_changes_between_members_as_percent_of_their_mean_size": 59.4}, "one-shot HSE06 against r²SCAN+rVV10": {"on_each_member's_sign": {"agree": 2, "disagree": 0}, "on_each_pair's_order": {"agree": 1, "disagree": 0}, "mean_difference": -0.119, "mean_absolute_difference_as_percent_of_the_mean_size": 6.5, "mean_absolute_difference_in_changes_between_members_as_percent_of_their_mean_size": 54.2}}}, {"quantity": "the film's energy over the compound's usual crystal, against free O2 at 0 K, in meV per cation", "methods_and_checks": ["Single points, in VASP unless another code is named, on r²SCAN+rVV10 structures that the learned potential PET-MAD searched, at 0 K with static nuclei. One-shot HSE06 is HSE06's energy and levels on r²SCAN+rVV10's orbitals, without self-consistency. It hasn't been checked against measurements. A search with twice the effort, from another seed, found a lower form, by over 0.02 J/m², in 3 of 34 films with an ending or moved ions that keep their phase. The largest gain was 0.09 J/m², or 8% of their mean surface energy. The records give the forms so found, but a film with no such start may have missed as much."], "members": [{"member": "n = 1", "r²SCAN+rVV10": 558.7, "r²SCAN": 503.5, "PBEsol": 457.0, "LDA": 488.6, "one-shot HSE06": 482.5, "HSE06": 480.7}, {"member": "n = 3", "note": "It lies on another cut of the crystal than the one that breaks the fewest bonds, on which it ended higher or left its phase. Like films may lie on either cut, and a difference between them can be mainly due to that. The bare film that its change counts from lies on another cut of the crystal, so that change includes rearranging the film from one cut to the other.", "r²SCAN+rVV10": 711.3, "r²SCAN": 688.2, "PBEsol": 599.0, "LDA": 550.5, "one-shot HSE06": 717.6}], "agreement": {"margin": 3.0, "all methods": {"on_each_member's_sign": {"agree": 2, "disagree": 0}, "on_each_pair's_order": {"agree": 1, "disagree": 0}}, "r²SCAN against r²SCAN+rVV10": {"on_each_member's_sign": {"agree": 2, "disagree": 0}, "on_each_pair's_order": {"agree": 1, "disagree": 0}, "mean_difference": -39.1, "mean_absolute_difference_as_percent_of_the_mean_size": 6.2, "mean_absolute_difference_in_changes_between_members_as_percent_of_their_mean_size": 21.0}, "PBEsol against r²SCAN+rVV10": {"on_each_member's_sign": {"agree": 2, "disagree": 0}, "on_each_pair's_order": {"agree": 1, "disagree": 0}, "mean_difference": -107.0, "mean_absolute_difference_as_percent_of_the_mean_size": 16.9, "mean_absolute_difference_in_changes_between_members_as_percent_of_their_mean_size": 6.9}, "LDA against r²SCAN+rVV10": {"on_each_member's_sign": {"agree": 2, "disagree": 0}, "on_each_pair's_order": {"agree": 1, "disagree": 0}, "mean_difference": -115.0, "mean_absolute_difference_as_percent_of_the_mean_size": 18.2, "mean_absolute_difference_in_changes_between_members_as_percent_of_their_mean_size": 59.4}, "one-shot HSE06 against r²SCAN+rVV10": {"on_each_member's_sign": {"agree": 2, "disagree": 0}, "on_each_pair's_order": {"agree": 1, "disagree": 0}, "mean_difference": -34.9, "mean_absolute_difference_as_percent_of_the_mean_size": 6.5, "mean_absolute_difference_in_changes_between_members_as_percent_of_their_mean_size": 54.1}}}, {"quantity": "the film's gap, in eV", "methods_and_checks": ["Single points, in VASP unless another code is named, on r²SCAN+rVV10 structures that the learned potential PET-MAD searched, at 0 K with static nuclei. One-shot HSE06 is HSE06's energy and levels on r²SCAN+rVV10's orbitals, without self-consistency. The crystals' ionisation energies in HSE06, one-shot or self-consistent, against 9 from photoemission on oxides and GaN: 7% off on average (our mark is 10%), and 3 are too large in size; the changes between them are 71% off (mark 50%), and 24 of 27 go the right way. This missed our marks. A search with twice the effort, from another seed, found a lower form, by over 0.02 J/m², in 3 of 34 films with an ending or moved ions that keep their phase. The largest gain was 0.09 J/m², or 8% of their mean surface energy. The records give the forms so found, but a film with no such start may have missed as much. One-shot gaps are wider than self-consistent ones by 10% in TiO2, 32% in CeO2, and within 5% of them in our other compounds that had both."], "members": [{"member": "n = 1", "r²SCAN+rVV10": 3.87, "one-shot HSE06": 5.17, "HSE06": 5.06}, {"member": "n = 3", "note": "It lies on another cut of the crystal than the one that breaks the fewest bonds, on which it ended higher or left its phase. Like films may lie on either cut, and a difference between them can be mainly due to that. The bare film that its change counts from lies on another cut of the crystal, so that change includes rearranging the film from one cut to the other.", "r²SCAN+rVV10": 3.4, "one-shot HSE06": 4.81}], "agreement": {"margin": 0.05, "all methods": {"on_each_member's_sign": {"agree": 2, "disagree": 0}, "on_each_pair's_order": {"agree": 1, "disagree": 0}}, "one-shot HSE06 against r²SCAN+rVV10": {"on_each_member's_sign": {"agree": 2, "disagree": 0}, "on_each_pair's_order": {"agree": 1, "disagree": 0}, "mean_difference": 1.35, "mean_absolute_difference_as_percent_of_the_mean_size": 37.3, "mean_absolute_difference_in_changes_between_members_as_percent_of_their_mean_size": 23.4}}}, {"quantity": "the crystal's ionisation energy through the film's faces, as their mean, in eV", "methods_and_checks": ["Single points, in VASP unless another code is named, on r²SCAN+rVV10 structures that the learned potential PET-MAD searched, at 0 K with static nuclei. One-shot HSE06 is HSE06's energy and levels on r²SCAN+rVV10's orbitals, without self-consistency. The crystals' ionisation energies in HSE06, one-shot or self-consistent, against 9 from photoemission on oxides and GaN: 7% off on average (our mark is 10%), and 3 are too large in size; the changes between them are 71% off (mark 50%), and 24 of 27 go the right way. This missed our marks. A search with twice the effort, from another seed, found a lower form, by over 0.02 J/m², in 3 of 34 films with an ending or moved ions that keep their phase. The largest gain was 0.09 J/m², or 8% of their mean surface energy. The records give the forms so found, but a film with no such start may have missed as much. One-shot gaps are wider than self-consistent ones by 10% in TiO2, 32% in CeO2, and within 5% of them in our other compounds that had both."], "members": [{"member": "n = 1", "r²SCAN+rVV10": 7.55, "one-shot HSE06": 8.28, "HSE06": 8.28}, {"member": "n = 3", "note": "It lies on another cut of the crystal than the one that breaks the fewest bonds, on which it ended higher or left its phase. Like films may lie on either cut, and a difference between them can be mainly due to that. The bare film that its change counts from lies on another cut of the crystal, so that change includes rearranging the film from one cut to the other.", "r²SCAN+rVV10": 6.89, "one-shot HSE06": 7.62}], "agreement": {"margin": 0.05, "all methods": {"on_each_member's_sign": {"agree": 2, "disagree": 0}, "on_each_pair's_order": {"agree": 1, "disagree": 0}}, "one-shot HSE06 against r²SCAN+rVV10": {"on_each_member's_sign": {"agree": 2, "disagree": 0}, "on_each_pair's_order": {"agree": 1, "disagree": 0}, "mean_difference": 0.73, "mean_absolute_difference_as_percent_of_the_mean_size": 10.1, "mean_absolute_difference_in_changes_between_members_as_percent_of_their_mean_size": 0.0}}}, {"quantity": "the energy of the change from the bare film, against free O2 at 0 K, in eV for each (O added as a peroxide)", "methods_and_checks": ["Single points, in VASP unless another code is named, on r²SCAN+rVV10 structures that the learned potential PET-MAD searched, at 0 K with static nuclei. One-shot HSE06 is HSE06's energy and levels on r²SCAN+rVV10's orbitals, without self-consistency. It hasn't been checked against measurements. A search with twice the effort, from another seed, found a lower form, by over 0.02 J/m², in 3 of 34 films with an ending or moved ions that keep their phase. The largest gain was 0.09 J/m², or 8% of their mean surface energy. The records give the forms so found, but a film with no such start may have missed as much."], "members": [{"member": "n = 1", "r²SCAN+rVV10": 0.039, "r²SCAN": 0.118, "PBEsol": -0.001, "LDA": -0.214, "one-shot HSE06": 0.231, "HSE06": 0.222}, {"member": "n = 3", "note": "It lies on another cut of the crystal than the one that breaks the fewest bonds, on which it ended higher or left its phase. Like films may lie on either cut, and a difference between them can be mainly due to that. The bare film that its change counts from lies on another cut of the crystal, so that change includes rearranging the film from one cut to the other.", "r²SCAN+rVV10": 0.42, "r²SCAN": 0.532, "PBEsol": 0.378, "LDA": 0.094, "one-shot HSE06": 0.704}], "agreement": {"margin": 0.03, "all methods": {"on_each_member's_sign": {"agree": 1, "disagree": 1}, "on_each_pair's_order": {"agree": 1, "disagree": 0}}, "r²SCAN against r²SCAN+rVV10": {"on_each_member's_sign": {"agree": 2, "disagree": 0}, "on_each_pair's_order": {"agree": 1, "disagree": 0}, "mean_difference": 0.0955, "mean_absolute_difference_as_percent_of_the_mean_size": 41.6, "mean_absolute_difference_in_changes_between_members_as_percent_of_their_mean_size": 8.7}, "PBEsol against r²SCAN+rVV10": {"on_each_member's_sign": {"agree": 1, "disagree": 0, "too_close_to_tell": 1}, "on_each_pair's_order": {"agree": 1, "disagree": 0}, "mean_difference": -0.041, "mean_absolute_difference_as_percent_of_the_mean_size": 17.9, "mean_absolute_difference_in_changes_between_members_as_percent_of_their_mean_size": 0.5}, "LDA against r²SCAN+rVV10": {"on_each_member's_sign": {"agree": 1, "disagree": 1}, "on_each_pair's_order": {"agree": 1, "disagree": 0}, "mean_difference": -0.289, "mean_absolute_difference_as_percent_of_the_mean_size": 126.1, "mean_absolute_difference_in_changes_between_members_as_percent_of_their_mean_size": 19.2}, "one-shot HSE06 against r²SCAN+rVV10": {"on_each_member's_sign": {"agree": 2, "disagree": 0}, "on_each_pair's_order": {"agree": 1, "disagree": 0}, "mean_difference": 0.238, "mean_absolute_difference_as_percent_of_the_mean_size": 103.7, "mean_absolute_difference_in_changes_between_members_as_percent_of_their_mean_size": 24.1}}}, {"quantity": "the mean surface stress, in N/m", "methods_and_checks": ["Single points, in VASP unless another code is named, on r²SCAN+rVV10 structures that the learned potential PET-MAD searched, at 0 K with static nuclei. One-shot HSE06 is HSE06's energy and levels on r²SCAN+rVV10's orbitals, without self-consistency. It hasn't been checked against measurements. A search with twice the effort, from another seed, found a lower form, by over 0.02 J/m², in 3 of 34 films with an ending or moved ions that keep their phase. The largest gain was 0.09 J/m², or 8% of their mean surface energy. The records give the forms so found, but a film with no such start may have missed as much."], "members": [{"member": "n = 1", "r²SCAN+rVV10": 0.48}, {"member": "n = 3", "note": "It lies on another cut of the crystal than the one that breaks the fewest bonds, on which it ended higher or left its phase. Like films may lie on either cut, and a difference between them can be mainly due to that. The bare film that its change counts from lies on another cut of the crystal, so that change includes rearranging the film from one cut to the other.", "r²SCAN+rVV10": 1.25}]}]}